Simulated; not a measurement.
{"formula": "AgCuHgSnS4", "space_group": "I-4", "property": "Seebeck coefficient against doping and temperature", "of": {"carriers": "electrons"}, "method": {"name": "Boltzmann equation at a constant relaxation time, on HSE06's bands with spin–orbit coupling, as our own script fitted them to its levels and r²SCAN's", "program": "The DFT code and BoltzTraP2 26.3.1", "known_error": "In our tests on five undoped semimetals at 300 K, it had the wrong sign in two, and missed the measured coefficients by 8 to 79 μV/K, while it gave another, Fe₂VAl, a false gap of about 1 eV. In later tests with the DFT code on ScAs and WSi₂, whose bands overlap by over 1 eV, it had the right signs, and missed their small coefficients by up to 7 μV/K. In our tests on 16 doped crystals with gaps under 1 eV in r²SCAN, it missed 66 measured coefficients by 20 μV/K in the median, and nine in ten by under 70."}, "notes": ["BoltzTraP2 interpolated the bands from 248 k-points that symmetry leaves distinct, and misses further points near the edges by about 2 meV.", "Each mass is that of one parabolic band with as many electrons and the same conductivity or Seebeck coefficient. Those are of the electrons alone, and count the undoped crystal's own among them.", "The values without an axis are for grains of all orientations side by side.", "While one sign of carrier conducts, the coefficient depends on how the relaxation time changes with energy, and not on its length. The second set of values has scattering in proportion to the density of states, which in doped crystals missed measurements by more, nearly always falling short, and sometimes had the wrong sign.", "The highest power factor is sought among the dopings of 10¹⁷ to 10²¹ per cm³ that give the coefficient the carriers' own sign, and leave the Fermi level within 0.5 eV of the gap.", "Doping only moves the Fermi level in the static crystal's bands, which is crude at 10²¹ per cm³. Phonon drag and polarons are left out, and whether the crystal can be so doped or so heated isn't calculated.", "The remaining notes are on the crystal's structure and ground state.", "r²SCAN puts Cu's and Ag's filled d levels too high, so such a compound's gap is typically 0.6 to 1.1 eV too narrow, and can close."], "caution": "Some of these results are doubtful; see the notes after them.", "values": {"net_doping_per_cm3": [1e+18, 1e+19, 1e+20, 1e+21], "seebeck_coefficient_microvolt_per_K": {"300 K": [-221, -78, -24, null], "600 K": [-314, -142, -49, null], "900 K": [-335, -192, -75, null]}, "seebeck_coefficient_with_scattering_by_density_of_states_microvolt_per_K": {"300 K": [-167, -38, -3, null], "600 K": [-250, -84, -7, null], "900 K": [-292, -123, -14, null]}, "seebeck_coefficient_by_axis_microvolt_per_K": {"a": {"300 K": [-221, -78, -25, null], "600 K": [-315, -143, -50, null], "900 K": [-335, -193, -75, null]}, "c": {"300 K": [-220, -77, -24, null], "600 K": [-313, -141, -48, null], "900 K": [-334, -191, -73, null]}}, "conductivity_over_relaxation_time_1e18_per_ohm_m_s": {"300 K": [0.22, 1.9, 11, null], "600 K": [0.19, 1.7, 11, null], "900 K": [0.2, 1.6, 11, null]}, "conductivity_over_relaxation_time_by_axis_1e18_per_ohm_m_s": {"a": {"300 K": [0.21, 1.8, 11, null], "600 K": [0.19, 1.7, 11, null], "900 K": [0.2, 1.6, 11, null]}, "c": {"300 K": [0.23, 2.0, 12, null], "600 K": [0.2, 1.8, 11, null], "900 K": [0.21, 1.6, 11, null]}}, "undoped_seebeck_coefficient_microvolt_per_K": {"600 K": -415, "900 K": -259}, "undoped_seebeck_coefficient_with_scattering_by_density_of_states_microvolt_per_K": {"600 K": -582, "900 K": -374}, "undoped_seebeck_coefficient_by_axis_microvolt_per_K": {"a": {"600 K": -412, "900 K": -256}, "c": {"600 K": -420, "900 K": -265}}, "undoped_conductivity_over_relaxation_time_1e18_per_ohm_m_s": {"600 K": 0.0044, "900 K": 0.086}, "undoped_conductivity_over_relaxation_time_by_axis_1e18_per_ohm_m_s": {"a": {"600 K": 0.0043, "900 K": 0.085}, "c": {"600 K": 0.0046, "900 K": 0.089}}, "undoped_carriers_of_each_sign_per_cm3": {"600 K": 1.9e+16, "900 K": 4.2e+17}, "fermi_level_above_the_conduction_band_bottom_eV": {"300 K": [0.01, 0.13, 0.45, null], "600 K": [-0.05, 0.11, 0.44, null], "900 K": [-0.13, 0.07, 0.42, null]}, "conductivity_mass_in_electron_masses": {"300 K": [0.13, 0.15, 0.25, null], "600 K": [0.14, 0.16, 0.25, null], "900 K": [0.16, 0.18, 0.26, null]}, "seebeck_mass_in_electron_masses": {"300 K": [0.11, 0.12, 0.17, null], "600 K": [0.12, 0.13, 0.18, null], "900 K": [0.13, 0.14, 0.19, null]}, "highest_power_factor_over_relaxation_time_1e10_W_per_m_K2_s": {"300 K": 1.3, "600 K": 3.5, "900 K": 6.5}, "doping_at_that_power_factor_per_cm3": {"300 K": 3e+18, "600 K": 1e+19, "900 K": 3e+19}, "seebeck_coefficient_at_that_power_factor_microvolt_per_K": {"300 K": -134, "600 K": -133, "900 K": -130}, "gap_of_these_bands_eV": 0.72}, "structure": {"cell": {"a": 5.737, "c": 11.142}, "sites": [["Ag", "2a", 0, 0, 0], ["Cu", "2b", 0, 0, 0.5], ["Hg", "2c", 0, 0.5, 0.25], ["Sn", "2d", 0, 0.5, 0.75], ["S", "8g", 0.2199, 0.2426, 0.6176]], "relaxed_in": "r²SCAN", "starting_structure": "a calculated one from the Open Quantum Materials Database"}, "ground_state": {"method": "r²SCAN", "program": "dft", "energy_above_hull_meV_per_atom": 2, "magnetic_order": "none"}, "notes_on_the_results": {"notes": ["The bands are r²SCAN's, corrected by a fit to HSE06's own levels at 66 k-points. Near the edges the fit misses a point that is left out of it by about 15 meV, on average.", "The bands have a gap of 0.72 eV, against a gap of 0.01 eV in r²SCAN with spin–orbit coupling. HSE06 was made self-consistent on a thin k-mesh, which can widen a narrow gap by about 0.05 eV.", "Within 0.3 eV of their bottom, the conduction bands have minima at Γ (one valley).", "If the real crystal has a gap, even HSE06 may leave it too narrow or closed, since the structure was relaxed without one, which can move the bonds that set it.", "The undoped crystal's own electrons and holes change the coefficient by 10 μV/K or more up to 10¹⁸ per cm³ at 900 K, and the second set's often at heavier doping and lower temperature too. Those values hang on the gap, and on giving electrons and holes the same relaxation time.", "The undoped values hang on the gap, and the coefficient above all on the assumption that electrons and holes have the same relaxation time. At 600 K they hold only for a perfect crystal, since a real one's defects can outnumber so few carriers. At 300 K the gap is too wide for the sums to give them.", "A null Seebeck coefficient at one doping is where the Fermi level would lie over 0.5 eV beyond the gap, which wasn't calculated."]}, "run_times": {"this_property": ["r²SCAN+SOC single point with band energies, 7 runs (8 atoms, 300 k-points): from 21 s (bands at 18 k-points) to 52 s (bands at 99 k-points) on 16 vCPUs (AMD EPYC), summing to 3.8 min.", "Gaussian-process model of a hybrid's correction to the bands, 5 runs: 2 to 3 s each on 4 vCPUs (AMD EPYC), summing to 12 s.", "HSE06+SOC single point with band energies, 4 runs (8 atoms, 3×3×3 k-mesh, light settings): from 2.1 min (bands at 14 k-points) to 3.3 min (bands at 18 k-points) on 16 vCPUs (AMD EPYC), summing to 9.6 min.", "BoltzTraP2, band interpolation and Boltzmann transport (8 atoms, 10 bands, 248 irreducible k-points): 13 s on 4 vCPUs (AMD EPYC).", "BoltzTraP2, band interpolation and search for valleys (8 atoms, 10 bands, 248 irreducible k-points): 14 s on 4 vCPUs (AMD EPYC).", "Together these used 3.6 vCPU-hours."]}}